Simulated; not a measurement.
{"formula": "Y4Ir", "space_group": "I4/m", "property": "plasma frequency and Fermi velocity", "method": {"name": "r²SCAN", "program": "The DFT code and BoltzTraP2 26.3.1", "known_error": "In our tests on 28 metals, its plasma frequencies missed the measured ones by 13% in the median and were mostly too high, most of all in the magnets Fe and FeSn, at 1.7 and 2.6 times the measured."}, "notes": ["BoltzTraP2 interpolated the bands from 775 irreducible k-points. The sums over the Fermi surface are at 300 K, without spin–orbit coupling. The plasma frequency is Drude's, unscreened. All electrons are taken to have one mean free path λ, which isn't calculated. Correlations that make electrons heavier are left out.", "These are the figures of the magnetic order that is given, and can change much with that order."], "caution": "The crystal's structure or ground state is in some doubt; see the notes after the results.", "values": {"plasma_frequency_eV": 2.09, "rms_fermi_velocity_1e5_m_per_s": 2.3, "resistivity_times_mean_free_path_1e-16_ohm_m2": 30.6, "lowest_plasma_frequency_eV": 1.58, "highest_plasma_frequency_eV": 2.85, "resistivity_times_mean_free_path_along_best_axis_1e-16_ohm_m2": 19.1, "resistivity_times_mean_free_path_along_worst_axis_1e-16_ohm_m2": 43.8}, "structure": {"cell": {"a": 8.895, "c": 3.57}, "sites": [["Y", "8h", 0.2458, 0.4282, 0], ["Ir", "2a", 0, 0, 0]], "relaxed_in": "r²SCAN", "starting_structure": "a calculated one from the Alexandria database"}, "ground_state": {"method": "r²SCAN", "program": "dft", "energy_above_hull_meV_per_atom": 78, "magnetic_order": "antiferromagnetic"}, "notes_on_the_results": {"notes": ["The plasma frequency is 1.58 eV in the ab plane and 2.85 along c, with a root mean square of 2.09. On their own k-mesh, these sums have 0.89 states per eV and atom at the Fermi level.", "The resistivity times λ is 43.8 × 10⁻¹⁶ Ω m² in the ab plane and 19.1 along c, with a harmonic mean of 30.6.", "The remaining notes are on the crystal's structure and ground state.", "DFT often gives a metal weak moments that the real one lacks, so this one's may not be real."]}, "run_times": {"this_property": ["r²SCAN single point with band energies, 7 runs (10 atoms, 324 k-points, spin-polarised): from 17 s (bands at 44 k-points) to 86 s (bands at 320 k-points) on 16 vCPUs, summing to 6.8 min.", "BoltzTraP2, band interpolation and Boltzmann transport, 4 runs (10 atoms, 12 bands): from 4 s (44 irreducible k-points) to 7 s (775 irreducible k-points) on 4 vCPUs (AMD EPYC), summing to 19 s.", "Together these used 1.8 vCPU-hours."]}}